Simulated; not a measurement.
{"formula": "AgAs3O8", "space_group": "C2/m", "property": "relaxed structure and formation energy", "method": {"name": "r²SCAN", "program": "dft", "known_error": "On oxides and halides in our tests, it missed measured formation enthalpies by 0.07 eV per atom and volumes by 1% on average. Its competing phases and elements may have used one too. Put on one zero, their energies agreed within 0.13 meV per atom in nine of ten, but about one magnetic run in fifty ended in another state."}, "notes": ["The hull is built from a list of measured and predicted phases of these elements, in the same method. Most of those were relaxed by a learned potential and then loosely by DFT, which in a few left the potential's cell as it was.", "In our tests the cohesive energies of 22 transition metals missed by 0.4 eV per atom on average, and a compound carries its elements' errors in proportion.", "A label such as As1 counts that element's sites, in the structure's order.", "The formation energy is relative to fcc Ag, black As (not its usual form) and O₂ molecules.", "Our list of phases has no other structure of this formula, so none was compared.", "r²SCAN puts Cu's and Ag's filled d levels too high, so such a compound's gap is typically 0.8 to 1.5 eV too narrow, and can close."], "structure": {"cell": {"a": 7.931, "b": 5.252, "c": 7.601, "beta": 88.77}, "sites": [["Ag", "2a", 0, 0, 0], ["As", "2c", 0, 0, 0.5], ["As", "4i", 0.3499, 0, 0.7033], ["O", "4i", 0.2261, 0, 0.5208], ["O", "4i", 0.2708, 0, 0.9022], ["O", "8j", 0.0173, 0.2414, 0.3249]], "relaxed_in": "r²SCAN", "before_relaxation": {"source": "a calculated one from the Open Quantum Materials Database", "space_group": "C2/m", "cell": {"a": 8.038, "b": 5.373, "c": 6.992, "beta": 90.48}, "sites": [["Ag", "2a", 0, 0, 0], ["As", "2c", 0, 0, 0.5], ["As", "4i", 0.3571, 0, 0.7202], ["O", "4i", 0.2294, 0, 0.5167], ["O", "4i", 0.284, 0, 0.9399], ["O", "8j", 0.0085, 0.2418, 0.3082]]}}, "values": {"formation_energy_eV_per_atom": -1.078, "energy_above_hull_meV_per_atom": 39, "cohesive_energy_eV_per_atom": 3.93, "band_gap_eV": 1.08, "gap_is_direct": false, "least_direct_gap_eV": 1.1, "density_g_per_cm3": 4.83, "volume_Å3_per_atom": 13.19, "magnetic_order": "none", "dimensions_of_bonding": 3, "is_polar": false, "nearest_neighbours_Å": {"As–O": 1.62, "Ag–O": 2.26}, "neighbours": {"Ag": "6 O (2 at 2.26 and 4 at 2.78 Å, the nearest two 180° apart) [4 more O at 3.29 Å]", "As1": "6 O (2 at 1.80 and 4 at 1.84 Å) [AsO₆ octahedron]", "As2": "4 O (1 at 1.62, 1 at 1.72 and 2 at 1.73 Å) [AsO₄ tetrahedron, angles 103 to 122°]", "O1": "2 As at 1.72 and 1.80 Å (131° apart)", "O2": "1 As at 1.62 Å and 1 Ag at 2.26 Å (As–O–Ag 131°)", "O3": "2 As at 1.73 and 1.84 Å (132° apart) and 1 Ag at 2.78 Å"}, "lowest_mixture_of_other_formulas": [{"formula": "As2O5", "space_group": "P2_12_12_1", "share_of_atoms": 0.583, "formation_energy_eV_per_atom": -1.209, "structure_is_from": "the Materials Project"}, {"formula": "AgAsO3", "space_group": "R-3", "share_of_atoms": 0.417, "formation_energy_eV_per_atom": -0.987, "structure_is_from": "the Materials Project"}], "energy_above_that_mixture_meV_per_atom": 39}, "notes_on_the_results": {"notes": ["DFT reaches this structure both by itself and after a learned potential has taken the relaxation's first steps. No distortion of lower symmetry was looked for, except any that an order of spins or orbitals brings, so the crystal may be unstable against one.", "Through its 6 O, Ag shares edges with 2 As, and corners with 6 As. Through its 6 O, As1 shares edges with 2 Ag, and corners with 6 As (As–O–As 131 to 132°). Through its 4 O, As2 shares corners with 3 Ag and 3 As (As–O–As 131 to 132°).", "The relaxed crystal is itself among the listed phases, one from OQMD.", "No moments survive from a start with parallel spins.", "The band gap is indirect, from the zone-boundary point k = (0, 0, 0.5) to Γ. The least direct gap lies at Γ. Here k is in the reciprocal axes of the conventional cell."]}, "run_times": {"relaxation_and_ground_state": ["The learned potential PET-MAD, first guess at the structure, which DFT may not use (12 atoms): 14 s on 4 vCPUs (AMD EPYC).", "r²SCAN single point, 3 runs (12 atoms): from 13 s (60 k-points, spin-polarised) to 18 s (256 k-points) on 4 vCPUs (AMD EPYC), summing to 45 s.", "r²SCAN relaxation, 3 runs (12 atoms): from 10 s (64 k-points, 2 steps) to 16 s (64 k-points, 6 steps) on 4 vCPUs (AMD EPYC), summing to 37 s.", "r²SCAN single point with band energies (12 atoms, 64 k-points, bands at 125 k-points): 11 s on 16 vCPUs (AMD EPYC).", "r²SCAN single point with band energies (12 atoms, 64 k-points, bands at 14 k-points): 9 s on 4 vCPUs (AMD EPYC).", "Together these used 9.9 vCPU-minutes."]}}